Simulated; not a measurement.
{"formula": "Y3ZnIn3", "space_group": "C2/m", "property": "Bader charges", "method": {"name": "r²SCAN, with Bader's analysis of the density", "program": "our DFT code", "known_error": "In our tests on over 100 crystals, our DFT code's and VASP's mean charges of an element differed by 0.01 e in the median, and by about 0.3 e at most, in perchlorates, where our DFT code's match a calculation with all the electrons."}, "notes": ["Sites are numbered by element in the order of the structure's list, and are given only where an element's atoms differ by 0.05 e or more.", "A Bader charge is not an oxidation state: in a salt it's usually smaller, and in an alloy it also counts how the atoms share the space.", "Our own script averages the atoms' charges, and gives any maximum of the density on a bond between two like atoms of a non-metal or metalloid to those atoms.", "Electrons between the atoms, as in an electride, count as an atom's unless the density has a maximum there."], "caution": "The crystal's structure or ground state is in some doubt; see the notes after the results.", "structure": {"cell": {"a": 11.215, "b": 4.566, "c": 14.951, "beta": 109.47}, "sites": [["Y", "4i", 0.0356, 0, 0.3825], ["Y", "4i", 0.0993, 0, 0.92], ["Y", "4i", 0.239, 0, 0.2256], ["Zn", "4i", 0.2578, 0, 0.6126], ["In", "4i", 0.3617, 0, 0.4555], ["In", "4i", 0.3805, 0, 0.9249], ["In", "4i", 0.4727, 0, 0.7647]], "relaxed_in": "r²SCAN", "starting_structure": "a calculated one from the Alexandria database"}, "values": {"mean_charges_e": {"Y": 1.56, "Zn": -0.67, "In": -1.34}, "charges_of_unlike_sites_e": {"In1": -0.84, "In2": -1.6, "In3": -1.57}, "mean_basin_volumes_Å3": {"Y": 18.7, "Zn": 22.2, "In": 34.1}}, "ground_state": {"method": "r²SCAN", "program": "our DFT code", "energy_above_hull_meV_per_atom": 27, "magnetic_order": "ferromagnetic"}, "notes_on_the_results": {"notes": ["The remaining notes are on the crystal's structure and ground state.", "DFT often gives a metal weak moments that the real one lacks, so this one's may not be real."]}, "run_times": {"this_property": ["Our DFT code, r²SCAN single point with Bader charges (14 atoms, 288 k-points, spin-polarised): 48 s on 16 vCPUs (AMD EPYC)."]}}